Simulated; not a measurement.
{"formula": "FePt2", "space_group": "Cmcm", "property": "surface energy and work function", "of": {"face": "(1 3 1)", "termination": "FePt2, with FePt2 at 2.23 Å beneath it as cut"}, "method": {"name": "r²SCAN on a slab", "program": "dft", "known_error": "In our r²SCAN tests on four faces of Fe and Ni, work functions were 0.25 to 1.0 eV too low, and Fe's mean surface energy matched measurement; other magnets' are untested."}, "notes": ["The slab was started in the crystal's magnetic order, and no other was tried at the face.", "The surface stress is rough: in our test on one face of a metal, it went from 0.8 to 1.9 N/m with the mesh and the thickness.", "The moments are sizes, for each element's outermost atoms, however deep those lie. Each is within a sphere whose radius is about 0.4 of its atom's shortest bond, so a change in that bond at the face changes the value by that alone.", "The cut breaks 25.7 Fe–Pt (2.66 to 2.77 Å), 18.0 Pt–Pt (2.68 to 2.79 Å) and 2.6 Fe–Fe (2.79 Å) bonds per nm², for the two new faces together.", "The slab is bare and stoichiometric. A learned potential (PET-OMat) chose its cut and starting positions, from which r²SCAN relaxed it. A reconstruction may have been missed, and no other thickness was tried.", "The values leave out spin–orbit coupling.", "The remaining notes are on the crystal's structure and ground state.", "r²SCAN puts the magnetic metals Cr, Fe and Co too low in energy beside many of their compounds, so one that has been made can seem unstable, most of all where that element is among its competing phases.", "r²SCAN can give a metal moments that are too large, or that the real one lacks, and can choose the wrong order."], "caution": "The crystal's structure or ground state is in some doubt; see the notes after the results.", "structure": {"cell": {"a": 3.81, "b": 11.589, "c": 3.928}, "sites": [["Fe", "4c", 0, 0.0856, 0.25], ["Pt", "4c", 0, 0.4216, 0.25], ["Pt", "4c", 0, 0.746, 0.25]], "relaxed_in": "r²SCAN", "starting_structure": "a calculated one from the Alexandria database", "slab": {"atoms": 30, "thickness_A": 11.2, "surface_cell": {"a": 5.47, "b": 7.26, "gamma": 101.9}}}, "values": {"surface_energy_J_per_m2": 1.76, "work_function_eV": 5.21, "tensile_surface_stress_averaged_over_directions_N_per_m": 3.2, "outer_atoms_move_out_from_slab_middle_A": {"Pt": 0.0, "Fe": -0.08}, "moment_within_spheres_of_topmost_atoms_μB": {"Pt": 0.34, "Fe": 3.46}, "their_moment_within_spheres_in_the_crystal_μB": {"Pt": 0.35, "Fe": 3.38}}, "ground_state": {"method": "r²SCAN", "program": "dft", "energy_above_hull_meV_per_atom": 16, "magnetic_order": "ferromagnetic"}, "notes_on_the_results": {"notes": ["The remaining notes are on the crystal's structure and ground state.", "Another structure of this formula, one from Alexandria in space group I4/mmm, lies 13 meV per atom below the crystal."]}, "run_times": {"this_property": ["The learned potential PET-OMat, first guess at the structure, which DFT may not use (6 atoms): 10 s on 4 vCPUs (AMD EPYC).", "The learned potential PET-OMat, screening and relaxations of candidate slabs, 3 runs (at most 96 atoms): from 28 s (1 face) to 2.8 min (14 faces) on 16 vCPUs (AMD EPYC), summing to 3.8 min.", "r²SCAN relaxation in a fixed cell, 3 runs (spin-polarised, cell with vacuum, 5 steps): from 46 s (18 atoms, 60 k-points) to 74 s (12 atoms, 100 k-points) on 16 vCPUs, summing to 3.0 min.", "r²SCAN single point, 6 runs (spin-polarised): from 22 s (6 atoms, 2,295 k-points) to 1.7 min (6 atoms, 2,400 k-points) on 16 vCPUs, summing to 5.5 min.", "Together these used 3.3 vCPU-hours.", "These runs were for 3 cuts of its faces together."]}}